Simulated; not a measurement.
{"formula": "Sc6GaSn2", "space_group": "P-62m", "property": "Bader charges", "method": {"name": "r²SCAN, with Bader's analysis of the density", "program": "our DFT code", "known_error": "In our tests on over 100 crystals, our DFT code's and VASP's mean charges of an element differed by 0.01 e in the median, and by about 0.3 e at most, in perchlorates, where our DFT code's match a calculation with all the electrons."}, "notes": ["Sites are numbered by element in the order of the structure's list, and are given only where an element's atoms differ by 0.05 e or more.", "A Bader charge is not an oxidation state: in a salt it's usually smaller, and in an alloy it also counts how the atoms share the space.", "Our own script averages the atoms' charges, and gives any maximum of the density on a bond between two like atoms of a non-metal or metalloid to those atoms.", "Electrons between the atoms, as in an electride, count as an atom's unless the density has a maximum there.", "The values leave out spin–orbit coupling.", "The remaining notes are on the crystal's structure and ground state.", "r²SCAN can give a metal moments that are too large, or that the real one lacks, and can choose the wrong order."], "values": {"mean_charges_e": {"Sc": 1.3, "Ga": -2.88, "Sn": -2.44}, "charges_of_unlike_sites_e": {"Sc1": 1.32, "Sc2": 1.27}, "mean_basin_volumes_Å3": {"Sc": 14.5, "Ga": 36.8, "Sn": 41.9}}, "structure": {"cell": {"a": 7.686, "c": 4.057}, "sites": [["Sc", "3f", 0.4045, 0, 0], ["Sc", "3g", 0.7564, 0, 0.5], ["Ga", "1a", 0, 0, 0], ["Sn", "2d", "1/3", "2/3", 0.5]], "relaxed_in": "r²SCAN", "starting_structure": "a calculated one from the Alexandria database"}, "ground_state": {"method": "r²SCAN", "program": "our DFT code", "energy_above_hull_meV_per_atom": 0, "magnetic_order": "ferromagnetic"}, "run_times": {"this_property": ["Our DFT code, r²SCAN single point with Bader charges (9 atoms, 588 k-points, spin-polarised): 97 s on 4 vCPUs (AMD EPYC)."]}}